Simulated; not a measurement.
{"formula": "CaZnOS", "space_group": "P6_3mc", "property": "elastic stiffness", "method": {"name": "r²SCAN, from the stresses under strains of about 1% with the atoms relaxed, at 0 K", "program": "dft", "known_error": "In our tests of r²SCAN on semiconductors and insulators without moments, the bulk modulus was typically 6% from the measured one (167 crystals), and the shear modulus 4%, mostly too high (57)."}, "notes": ["The constants are the independent ones, in Voigt's notation, with x along a and y in the plane of a and b.", "The first three moduli are a polycrystal's, as Hill's means of Reuss's and Voigt's bounds, and they give the sound speeds and the Debye temperature. The hydrostatic bulk modulus is a single crystal's, in the limit of zero pressure. The minimum conductivity is Cahill's estimate of what vibrations alone would carry in the same solid fully disordered, at high temperature, and isn't the crystal's.", "An elastically stable crystal can still have unstable vibrations.", "The remaining notes are on the crystal's structure and ground state.", "The gap in r²SCAN is typically 20 to 30% too narrow, by our tests."], "values": {"bulk_modulus_GPa": 78.3, "shear_modulus_GPa": 37.8, "young_modulus_GPa": 97.6, "poisson_ratio": 0.29, "elastically_stable": true, "elastic_constants_GPa": {"C11": 139, "C12": 57.8, "C13": 51.4, "C33": 111, "C44": 36.4}, "density_g_per_cm3": 3.69, "hydrostatic_bulk_modulus_GPa": 77.7, "bulk_modulus_bounds_GPa": [77.7, 78.9], "shear_modulus_bounds_GPa": [37.6, 37.9], "universal_anisotropy_index": 0.06, "bulk_over_shear_modulus": 2.07, "young_moduli_along_x_y_z_GPa": [105, 105, 83.9], "linear_compressibilities_along_x_y_z_per_TPa": [3.59, 3.59, 5.7], "longitudinal_sound_speed_km_per_s": 5.9, "transverse_sound_speed_km_per_s": 3.2, "mean_sound_speed_km_per_s": 3.57, "debye_temperature_K": 411, "minimum_lattice_thermal_conductivity_W_per_m_K": 1.0}, "measured": ["Measured: density 3.66 g/cm³ (hexagonal, calculated from lattice parameters)."], "structure": {"cell": {"a": 3.75, "c": 11.332}, "sites": [["Ca", "2b", "1/3", "2/3", 0], ["Zn", "2a", 0, 0, 0.229], ["O", "2a", 0, 0, 0.0616], ["S", "2b", "1/3", "2/3", 0.3107]], "relaxed_in": "r²SCAN", "starting_structure": "a calculated one from the Materials Project"}, "ground_state": {"method": "r²SCAN", "program": "dft", "energy_above_hull_meV_per_atom": 5, "magnetic_order": "none"}, "run_times": {"this_property": ["r²SCAN relaxation in a fixed cell for the elastic constants, 3 runs (8 atoms, 192 k-points): from 18 s (4 steps) to 34 s (6 steps) on 4 vCPUs (Intel Xeon), summing to 84 s.", "r²SCAN relaxation in a fixed cell for the elastic constants (8 atoms, 192 k-points, 6 steps): 8 s on one H100 GPU.", "r²SCAN relaxation in a fixed cell for the elastic constants (8 atoms, 192 k-points, 4 steps): 39 s on 16 vCPUs (Intel Xeon).", "Together these used 16 vCPU-minutes and 8 s of an H100."]}}